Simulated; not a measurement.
{"formula": "Ni2Pd", "space_group": "Pnma", "property": "Bader charges", "method": {"name": "r²SCAN, with Bader's analysis of the density", "program": "our DFT code", "known_error": "In our tests on over 100 crystals, our DFT code's and VASP's mean charges of an element differed by 0.01 e in the median, and by about 0.3 e at most, in perchlorates, where our DFT code's match a calculation with all the electrons."}, "notes": ["A Bader charge is not an oxidation state: in a salt it's usually smaller, and in an alloy it also counts how the atoms share the space.", "Our own script averages the atoms' charges, and gives any maximum of the density on a bond between two like atoms of a non-metal or metalloid to those atoms.", "Electrons between the atoms, as in an electride, count as an atom's unless the density has a maximum there.", "The remaining notes are on the crystal's structure and ground state.", "r²SCAN can give a metal moments that are too large, or that the real one lacks, and can choose the wrong order."], "caution": "The crystal's structure or ground state is in some doubt; see the notes after the results.", "values": {"mean_charges_e": {"Ni": 0.15, "Pd": -0.31}, "mean_basin_volumes_Å3": {"Ni": 10.8, "Pd": 14.9}}, "structure": {"cell": {"a": 4.507, "b": 4.226, "c": 7.668}, "sites": [["Ni", "4c", 0.1456, 0.25, 0.0079], ["Ni", "4c", 0.1843, 0.25, 0.325], ["Pd", "4c", 0.146, 0.25, 0.6544]], "relaxed_in": "r²SCAN", "starting_structure": "a calculated one from the Alexandria database"}, "ground_state": {"method": "r²SCAN", "program": "our DFT code", "energy_above_hull_meV_per_atom": 77, "magnetic_order": "ferromagnetic"}, "notes_on_the_results": {"notes": ["The remaining notes are on the crystal's structure and ground state.", "Another structure of this formula, one from Alexandria in space group I4/mmm, lies 30 meV per atom below the crystal."]}, "run_times": {"this_property": ["Our DFT code, r²SCAN single point with Bader charges (12 atoms, 630 k-points, spin-polarised): 1.9 min on 16 vCPUs (Intel Xeon)."]}}